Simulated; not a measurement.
{"formula": "Ba2Ag2Zn", "space_group": "C2/m", "property": "plasma frequency and Fermi velocity", "method": {"name": "r²SCAN", "program": "The DFT code and BoltzTraP2 26.3.1", "known_error": "In our tests on 28 metals, its plasma frequencies missed the measured ones by 13% in the median and were mostly too high, most of all in the magnets Fe and FeSn, at 1.7 and 2.6 times the measured."}, "notes": ["BoltzTraP2 interpolated the bands from 1412 irreducible k-points. The sums over the Fermi surface are at 300 K, without spin–orbit coupling. The plasma frequency is Drude's, unscreened. All electrons are taken to have one mean free path λ, which isn't calculated. Correlations that make electrons heavier are left out."], "values": {"plasma_frequency_eV": 2.6, "rms_fermi_velocity_1e5_m_per_s": 3.67, "resistivity_times_mean_free_path_1e-16_ohm_m2": 28.8, "lowest_plasma_frequency_eV": 2.03, "highest_plasma_frequency_eV": 2.9, "resistivity_times_mean_free_path_along_best_axis_1e-16_ohm_m2": 24.7, "resistivity_times_mean_free_path_along_worst_axis_1e-16_ohm_m2": 42.6}, "structure": {"cell": {"a": 12.309, "b": 4.709, "c": 12.374, "beta": 116.97}, "sites": [["Ba", "4i", 0.0919, 0, 0.3923], ["Ba", "4i", 0.3034, 0, 0.8561], ["Ag", "4i", 0.049, 0, 0.9148], ["Ag", "4i", 0.3873, 0, 0.3806], ["Zn", "4i", 0.4223, 0, 0.1749]], "relaxed_in": "r²SCAN", "starting_structure": "a calculated one from the Alexandria database"}, "ground_state": {"method": "r²SCAN", "program": "dft", "energy_above_hull_meV_per_atom": 18, "magnetic_order": "none"}, "notes_on_the_results": {"notes": ["The plasma frequency is 2.90 eV along b, 2.79 at 13° from the normal to the ab plane and 2.03 at 13° from a, with a root mean square of 2.60. On their own k-mesh, these sums have 0.62 states per eV and atom at the Fermi level.", "The resistivity times λ is 24.7 × 10⁻¹⁶ Ω m² along b, 25.0 at 10° from c and 42.6 at 10° from the normal to the bc plane, with a harmonic mean of 28.8."]}, "run_times": {"this_property": ["r²SCAN single point with band energies, 8 runs (10 atoms, 180 k-points): from 15 s (bands at 69 k-points) to 97 s (bands at 516 k-points) on 16 vCPUs, summing to 5.0 min.", "BoltzTraP2, band interpolation and Boltzmann transport, 4 runs (10 atoms): from 3 s (6 bands, 69 irreducible k-points) to 10 s (7 bands, 1,412 irreducible k-points) on 4 vCPUs (Intel Xeon), summing to 24 s.", "Together these used 82 vCPU-minutes."]}}